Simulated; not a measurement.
{"formula": "Sr5Ca5Sb6", "space_group": "Amm2", "property": "Bader charges", "method": {"name": "r²SCAN+rVV10, with Bader's analysis of the density", "program": "our DFT code", "known_error": "In our tests on over 100 crystals, our DFT code's and VASP's mean charges of an element differed by 0.01 e in the median, and by about 0.3 e at most, in perchlorates, where our DFT code's match a calculation with all the electrons."}, "notes": ["A Bader charge is not an oxidation state: in a salt it's usually smaller, and in an alloy it also counts how the atoms share the space.", "Our own script averages the atoms' charges, and gives any maximum of the density on a bond between two like atoms of a non-metal or metalloid to those atoms.", "Electrons between the atoms, as in an electride, count as an atom's unless the density has a maximum there.", "The values leave out spin–orbit coupling."], "caution": "The crystal's structure or ground state is in some doubt; see the notes after the results.", "values": {"mean_charges_e": {"Sr": 1.27, "Ca": 1.37, "Sb": -2.09}, "mean_basin_volumes_Å3": {"Sr": 23.2, "Ca": 16.2, "Sb": 52.8}, "electrons_outside_the_atoms_per_formula_unit": 0.66}, "structure": {"cell": {"a": 7.062, "b": 16.064, "c": 9.339}, "sites": [["Sr", "2a", 0, 0, 0], ["Sr", "4d", 0, 0.1254, 0.3807], ["Sr", "4e", 0.5, 0.1265, 0.1276], ["Ca", "2b", 0.5, 0, 0.5119], ["Ca", "8f", 0.2499, 0.1662, 0.7526], ["Sb", "2a", 0, 0, 0.6479], ["Sb", "2b", 0.5, 0, 0.8572], ["Sb", "4d", 0, 0.1968, 0.0579], ["Sb", "4e", 0.5, 0.1919, 0.4528]], "relaxed_in": "r²SCAN+rVV10", "starting_structure": "a calculated one from the Alexandria database"}, "ground_state": {"method": "r²SCAN+rVV10", "program": "our DFT code", "energy_above_hull_meV_per_atom": 17, "magnetic_order": "ferromagnetic", "kind_of_order_is_decided_in_this_method": false}, "notes_on_the_results": {"notes": ["The density has maxima away from the nuclei, whose 0.66 electrons per formula unit belong to no atom.", "The basins leave out 3% of the cell, where the density is under 0.001 electrons per bohr³ or belongs to no atom.", "The remaining notes are on the crystal's structure and ground state.", "The magnetic order is undecided, since a rougher run with opposed spins, which are slight within the atomic spheres, ended near or below parallel spins and wasn't followed up. DFT often gives a metal weak moments that the real one lacks, so this one's may not be real.", "The ground state's bands, in r²SCAN+rVV10, touch or overlap only slightly, and that functional can close a real gap."]}, "run_times": {"this_property": ["Our DFT code, r²SCAN+rVV10 single point with Bader charges (16 atoms, 189 k-points, spin-polarised): 2.7 min on 16 vCPUs (AMD EPYC)."]}}